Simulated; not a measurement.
{"formula": "BaGeO3", "space_group": "C2/c", "property": "effective masses", "method": {"name": "r²SCAN without spin–orbit coupling or phonons, as the bare bands' conductivity masses, averaged over each edge's carriers at 300 K", "program": "The DFT code and BoltzTraP2 26.3.1", "known_error": "We have no test on bands as narrow as its holes', whose masses depend strongly on the functional, and whose real carriers often hop as small polarons, while in our tests the electrons' masses of 12 semiconductors were 8% off HSE06's."}, "notes": ["A carrier's mass is the harmonic mean over directions.", "The distance to the next band is the least at one k-point, among the states within 0.1 eV of the edge.", "Coordinates of k are in the reciprocal axes of the conventional cell.", "The remaining notes are on the crystal's structure and ground state.", "The gap in r²SCAN is typically 20 to 30% too narrow, by our tests."], "caution": "The crystal's structure or ground state is in some doubt; see the notes after the results.", "values": {"electron_mass_mₑ": 0.45, "electron_masses_by_direction_mₑ": {"at 20° from the normal to the ab plane": 0.46, "across that direction": 0.44}, "electron_density_of_states_mass_mₑ": 0.44, "effective_density_of_conduction_states_at_300_K_per_cm3": 7.3e+18, "conduction_bottom_at": "Γ", "distance_to_the_next_conduction_band_eV": 0.65, "hole_mass_mₑ": 3.3, "hole_masses_by_direction_mₑ": {"at 5° from a": 1.4, "along b": 6.8, "at 5° from the normal to the ab plane": 17}, "hole_density_of_states_mass_mₑ": 4.4, "effective_density_of_valence_states_at_300_K_per_cm3": 2.3e+20, "valence_top_at": "zone-boundary point k = (0, 1, 0)", "distance_to_the_next_valence_band_eV": 0.02}, "structure": {"cell": {"a": 11.072, "b": 11.688, "c": 5.11, "beta": 90.92}, "sites": [["Ba", "4e", 0, 0.1099, 0.25], ["Ba", "4e", 0, 0.6773, 0.25], ["Ge", "8f", 0.225, 0.4117, 0.2769], ["O", "8f", 0.1202, 0.1026, 0.7391], ["O", "8f", 0.1303, 0.2986, 0.2168], ["O", "8f", 0.1791, 0.4629, 0.5938]], "relaxed_in": "r²SCAN", "starting_structure": "a guess, made by putting other elements into another crystal's structure, and relaxing or resizing it with learned potentials"}, "ground_state": {"method": "r²SCAN", "program": "dft", "energy_above_hull_meV_per_atom": 63, "magnetic_order": "none"}, "notes_on_the_results": {"notes": ["The remaining notes are on the crystal's structure and ground state.", "The crystal lies 63 meV per atom above another structure of this formula, one from OQMD in space group C2/c too but with its atoms arranged differently.", "Another structure of this formula, one from the Materials Project in space group P2_12_12_1, lies 48 meV per atom below the crystal."]}, "run_times": {"this_property": ["r²SCAN single point with band energies, 5 runs (20 atoms, 24 k-points): from 15 s (bands at 51 k-points) to 26 s (bands at 298 k-points) on 16 vCPUs (AMD EPYC), summing to 1.7 min.", "r²SCAN single point with band energies (20 atoms, 24 k-points, bands at 5 k-points): 13 s on 4 vCPUs (AMD EPYC).", "BoltzTraP2, band interpolation and Boltzmann transport (20 atoms, 4 bands, 567 irreducible k-points): 18 s on 4 vCPUs (Intel Xeon).", "Together these used 30 vCPU-minutes."]}}